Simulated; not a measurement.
{"formula": "MgCoRh2", "space_group": "P4/mmm", "property": "Bader charges", "method": {"name": "r²SCAN, with Bader's analysis of the density", "program": "our DFT code", "known_error": "In our tests on over 100 crystals, our DFT code's and VASP's mean charges of an element differed by 0.01 e in the median, and by about 0.3 e at most, in perchlorates, where our DFT code's match a calculation with all the electrons."}, "notes": ["A Bader charge is not an oxidation state: in a salt it's usually smaller, and in an alloy it also counts how the atoms share the space.", "Our own script averages the atoms' charges, and gives any maximum of the density on a bond between two like atoms of a non-metal or metalloid to those atoms.", "Electrons between the atoms, as in an electride, count as an atom's unless the density has a maximum there.", "The remaining notes are on the crystal's structure and ground state.", "r²SCAN puts the magnetic metals Cr, Fe and Co too low in energy beside many of their compounds, so one that has been made can seem unstable, most of all where that element is among its competing phases.", "r²SCAN can give a metal moments that are too large, or that the real one lacks, and can choose the wrong order."], "caution": "The crystal's structure or ground state is in some doubt; see the notes after the results.", "structure": {"cell": {"a": 3.019, "c": 6.125}, "sites": [["Mg", "1a", 0, 0, 0], ["Co", "1b", 0, 0, 0.5], ["Rh", "2h", 0.5, 0.5, 0.2697]], "relaxed_in": "r²SCAN", "starting_structure": "a calculated one from the Alexandria database"}, "values": {"mean_charges_e": {"Mg": 1.58, "Co": 0.46, "Rh": -1.02}, "mean_basin_volumes_Å3": {"Mg": 5.1, "Co": 10.6, "Rh": 20.0}}, "ground_state": {"method": "r²SCAN", "program": "our DFT code", "energy_above_hull_meV_per_atom": 21, "magnetic_order": "ferromagnetic"}, "notes_on_the_results": {"notes": ["The remaining notes are on the crystal's structure and ground state.", "The ground state leaves out spin–orbit coupling, which is strong on Rh, and can change or remove the moments, and with them the order and any gap."]}, "run_times": {"this_property": ["Our DFT code, r²SCAN single point with Bader charges (4 atoms, 3,872 k-points, spin-polarised): 3.0 min on 4 vCPUs (Intel Xeon)."]}}